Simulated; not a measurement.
{"material": "amorphous Sb₃₂Si₁₃Te₅₅", "nominal_atomic_percent": {"Sb": 32.0, "Si": 13.0, "Te": 55.0}, "how_its_cells_were_made": "A learned potential (a NEP) cooled 6 melts of about 100 atoms (starting temperature 1200 K) at 0.7 K/ps, under 0.3 GPa, and another, PET-MAD, annealed them. VASP, in r²SCAN+rVV10 without spin, then relaxed each glass's atoms and volume at 0 K. The melts were cooled under a load, which was chosen to bring six trial glasses near their measured densities. So fast a quench leaves more disorder than a real glass has, and the composition may really crystallise or unmix.", "cell": "Number 2 of 6. One cell's values scatter about the glass's.", "atoms_in_the_cell": {"Sb": 32, "Si": 13, "Te": 55}, "structure": {"method": "A learned potential's quench, last relaxed in r²SCAN+rVV10 by our DFT code.", "cubic_cell_side_angstrom": 15.301, "positions_angstrom": {"Sb": [[10.31, 3.27, 0.23], [3.8, 4.87, 4.77], [9.44, 11.37, 5.96], [3.71, 9.93, 8.5], [5.89, 1.67, 6.52], [14.7, 8.23, 11.12], [3.5, 7.11, 7.71], [3.45, 11.32, 5.97], [4.25, 13.02, 11.97], [11.2, 13.23, 7.44], [6.11, 6.44, 4.14], [14.15, 7.87, 2.03], [11.15, 1.22, 8.05], [2.44, 7.4, 5.04], [11.53, 4.09, 8.33], [12.4, 2.19, 12.13], [0.82, 15.23, 4.32], [2.67, 3.5, 2.52], [6.46, 9.61, 7.86], [0.24, 1.32, 8.32], [10.36, 0.88, 13.77], [4.95, 4.05, 0.82], [6.79, 12.43, 0.7], [13.35, 3.27, 2.69], [1.94, 13.11, 2.52], [2.37, 4.31, 9.58], [10.15, 3.57, 10.85], [10.26, 11.78, 13.41], [13.26, 8.41, 7.33], [9.93, 4.97, 4.49], [15.23, 4.62, 6.33], [0.54, 12.35, 13.37]], "Si": [[8.41, 6.55, 12.71], [6.54, 14.8, 3.54], [13.99, 14.74, 0.34], [14.95, 12.65, 6.5], [9.65, 9.63, 14.75], [4.48, 1.29, 10.42], [10.57, 8.71, 3.05], [9.65, 10.58, 9.91], [5.16, 4.63, 12.38], [2.31, 7.11, 0.36], [11.28, 7.94, 14.77], [3.0, 12.89, 14.27], [2.28, 7.29, 13.25]], "Te": [[1.42, 9.14, 1.59], [7.51, 8.41, 14.17], [13.89, 2.17, 5.87], [2.96, 14.89, 0.53], [3.37, 3.59, 13.81], [11.33, 9.83, 11.59], [13.5, 11.87, 8.43], [7.65, 12.31, 12.52], [0.52, 8.29, 8.56], [15.14, 1.23, 1.81], [5.2, 15.07, 8.55], [13.07, 6.22, 5.47], [4.4, 9.29, 4.24], [11.51, 14.52, 0.45], [1.97, 1.76, 10.9], [6.17, 6.29, 7.04], [0.44, 5.82, 12.29], [9.13, 7.79, 4.87], [1.69, 13.22, 10.8], [12.77, 9.85, 3.63], [5.53, 3.59, 10.05], [10.8, 2.12, 2.84], [8.14, 0.28, 5.34], [4.25, 11.08, 0.19], [6.93, 12.23, 7.05], [5.31, 0.3, 12.54], [7.43, 4.01, 3.49], [4.75, 6.86, 1.0], [14.77, 12.5, 1.24], [1.98, 9.57, 12.25], [12.86, 0.26, 10.12], [10.95, 6.67, 1.64], [8.85, 1.34, 9.73], [4.47, 7.03, 11.96], [7.36, 4.39, 13.6], [10.89, 6.09, 13.08], [13.6, 8.88, 14.73], [13.01, 3.98, 15.23], [7.08, 15.28, 1.12], [12.24, 7.17, 9.67], [6.37, 12.3, 3.52], [13.6, 13.98, 4.81], [2.55, 2.73, 7.15], [9.62, 13.09, 9.81], [9.98, 9.3, 7.76], [9.28, 10.5, 1.79], [14.99, 15.09, 13.39], [0.72, 10.72, 5.25], [0.88, 5.15, 1.08], [7.32, 9.75, 10.77], [14.77, 4.19, 9.12], [4.41, 0.73, 4.27], [7.91, 6.82, 10.26], [1.62, 14.08, 7.14], [9.05, 4.07, 6.98]]}}, "density": {"method": "The volume that VASP's r²SCAN+rVV10 gave after the learned potential's quench.", "known_error": "It was about 4% under the measured density in 32 chalcogenide glasses and films.", "g_per_cm3": 5.23}, "thermal_conductivity": {"method": "Calculated by the harmonic theory of Allen and Feldman, in r²SCAN+rVV10 without spin, by our plane-wave PAW DFT code. That relaxed the cell's atoms again at its volume, to 0.003 eV/Å, and found its force constants by perturbation theory, at 300 eV and Γ. They were interpolated to 4×4×4 wavevectors, with the long-ranged forces of the Born charges. A mode's diffusivity sums its couplings to the others by the heat flux, and we gave that sum's delta function a Gaussian's standard deviation of 0.3 meV, which is four spacings of the lower half of the modes. The modes have Bose–Einstein statistics, and the structure is frozen at every temperature. Anharmonicity, the long free paths of sound waves, any electrons' heat and a film's interfaces are left out.", "known_error": "It usually reads low, and it failed its check on changes. For about 35 chalcogenide glasses and films at room temperature, it gave a median of about 0.75 of the measured value, and 0.6 to 1.15 for eight in ten. Most bulk selenides read about 0.7, as did Ge₂Sb₂Te₅, the best-measured film, while one laboratory's films and two Te-rich glasses mostly read high. It followed the changes among bulk Ge–Ga–Se glasses, but among like tellurides it did worse than assuming none. Other temperatures are unchecked, and many such glasses soften or crystallise below 600 K.", "at_300_k_w_per_m_k": 0.117, "along_x_y_and_z_at_300_k_w_per_m_k": [0.121, 0.105, 0.127], "by_temperature_w_per_m_k": {"100 K": 0.11, "150 K": 0.114, "200 K": 0.116, "250 K": 0.117, "300 K": 0.117, "400 K": 0.118, "500 K": 0.118, "600 K": 0.118}}, "dielectric_response": {"method": "Perturbation theory in r²SCAN+rVV10 by our DFT code, on one shifted k-point, with the ions' part from the harmonic modes at Γ. One soft mode can dominate that part in a cell.", "known_error": "These weren't checked against measurements, and defect levels in a quenched cell's gap can inflate them. In 99 chalcogenide cells the electronic constant was a median 6% above that of a method in VASP, and the static one 9%. In this cell, the program warned that the k-points may be too few for this response.", "electronic_dielectric_constant": 14.3, "static_dielectric_constant": 22.8, "mean_born_charges_e": {"Sb": 1.92, "Si": 1.9, "Te": -1.57}}, "run_times": ["r²SCAN+rVV10 relaxation, perturbation theory with a field and Allen–Feldman sums in our DFT code (100 atoms): 2,949 s on 16 vCPUs (AMD EPYC)."]}